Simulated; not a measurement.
{"material": "Pb(111) on CaO(110) (rock salt structure)", "family": "metal films on oxides and halides", "design": {"metal": "Pb(111)", "substrate": "CaO(110)"}, "interface": "Pb(111) on CaO(110) (rock salt structure)", "metal_structure": "fcc", "model": "A clean film on a clean face, at 0 K. It is strained to a common cell with at least six of its atoms to a layer, and never to a smaller one or a multiple of that, even where the two lattices match, so it usually meets the face at many different sites. The work of adhesion is the work to part them, or twice the metal's surface energy if that is less. The contact angle follows from it by the Young–Dupré equation.", "method": "r²SCAN+rVV10 with PAW at 450 eV, in the DFT code. The learned potential PET-MAD searched for the face's reconstruction and the film's placing, and DFT relaxed the lowest that it found, with the ceramic's lower half held and the film's outer layers rigid. There is no dipole correction. Each material's crystal and surface energy, and an insulator's band edges, were calculated once beforehand, and aren't among this design's timed runs.", "check_against_measurements": {"summary": "The work of adhesion was compared with published wetting, mostly read at second hand (Harding 1970, Ogino 1973, Li 1992, Gladkikh 2015, and others). Nearly all is of liquid drops, whose works were divided by 0.78, the median ratio of the liquids' measured tensions to the calculated surface energies. On 46 pairs, changes were 0.73 J/m² off, against 0.84 for predicting none, but changes of substrate alone were no better than predicting none, and Fe, Co and Ni on silica came out about 1 J/m² too low. So the least change is supported only for a change of metal. A single contact angle, fitted to all pairs, does better, at 0.60. Pairs that reacted in the laboratory were left out, though some are allowed here, such as Ti on MgO. The angle was not scored, and the height and the barrier are unchecked. Three pairs that were found later, on Y₂O₃ and BaTiO₃, were missed by 0.4 to 0.6 J/m², and leave those figures nearly as they are. Only 16 of the listed crystals were compared, so the rest are unchecked, as are films of Sb, Bi and compounds.", "properties": {"work of adhesion": {"bar": "missed, with an error in a change of 0.73 J/m² where at most 0.45 was allowed, and 73% of signs right where 80% were needed", "least_change_taken_as_resolved": "0.8 J/m²"}}, "failed": {"a work of adhesion's change between two substrates": "an error in a change of 0.68 J/m², against a bar of 0.45 and 0.60 for predicting no change"}}, "work_of_adhesion_J_per_m2": 0.9, "work_to_part_J_per_m2": 0.9, "work_to_part_before_sides_relax_J_per_m2": 1.35, "work_to_part_by_PET_MAD_J_per_m2": 0.73, "given_back_as_sides_relax_J_per_m2": {"film": 0.37, "ceramic": 0.09}, "contact_angle_degrees": 22, "metal_surface_energy_J_per_m2": 0.47, "ceramic_surface_energy_mean_of_both_faces_J_per_m2": 1.89, "first_layer_above_highest_ceramic_atom_angstrom": 2.69, "first_layer_to_nearest_ceramic_atom": {"Pb–Ca": {"least_angstrom": 3.26, "mean_angstrom": 3.36, "film_atoms": 11, "film_atoms_near_the_least": 11, "near_means_within_angstrom": 0.35}, "Pb–O": {"least_angstrom": 2.36, "mean_angstrom": 3.32, "film_atoms": 11, "film_atoms_near_the_least": 4, "near_means_within_angstrom": 0.35}}, "in_the_top_angstrom_of_a_cell_of_the_bare_face": "1 Ca and 1 O", "area_angstrom2": 113.1, "film_principal_strains": [0.0157, -0.0475], "angle_as_laid_between_film_shortest_in_plane_bond_and_face_shortest_repeat_degrees": 23.0, "k_mesh": [4, 2, 1], "electron_barrier_with_HSE06_edges_eV": 1.9, "ceramic_HSE06_gap_on_its_mesh_eV": 5.31, "barrier_range_over_the_middle_atoms_eV": 1.0, "barrier_definition": "The bulk's HSE06 conduction edge, lined up on the electrostatic potential at the slab's middle atoms, less the slab's r²SCAN+rVV10 Fermi level. The range is the span of those atoms' line-ups. That span is between single sites of a thin, relaxed slab, and isn't the mean's error. In 173 test designs the innermost atoms alone moved the mean by at most about 0.25 eV.", "bulk_HSE06_and_r2SCAN_edges_seconds_on_16_CPUs": 8, "structure_relaxed_by_PET_MAD": {"cell_angstrom": [[3.38, 4.78, 0.0], [-16.899, 9.559, 0.0], [0.0, 0.0, 29.471]], "elements": ["Ca", "Ca", "Ca", "Ca", "Ca", "Ca", "Ca", "O", "O", "O", "O", "O", "O", "O", "Ca", "Ca", "Ca", "Ca", "Ca", "Ca", "Ca", "O", "O", "O", "O", "O", "O", "O", "Ca", "Ca", "Ca", "Ca", "Ca", "Ca", "Ca", "O", "O", "O", "O", "O", "O", "O", "Ca", "Ca", "Ca", "Ca", "Ca", "Ca", "Ca", "O", "O", "O", "O", "O", "O", "O", "Ca", "Ca", "Ca", "Ca", "Ca", "Ca", "Ca", "O", "O", "O", "O", "O", "O", "O", "Pb", "Pb", "Pb", "Pb", "Pb", "Pb", "Pb", "Pb", "Pb", "Pb", "Pb", "Pb", "Pb", "Pb", "Pb", "Pb", "Pb", "Pb", "Pb", "Pb", "Pb", "Pb", "Pb", "Pb", "Pb", "Pb", "Pb", "Pb", "Pb", "Pb", "Pb", "Pb", "Pb", "Pb", "Pb", "Pb", "Pb", "Pb", "Pb", "Pb", "Pb", "Pb", "Pb", "Pb"], "positions_angstrom": [[-11.832, 11.95, 5.5], [-11.832, 7.17, 5.5], [-5.073, 7.17, 5.5], [-8.452, 7.17, 5.5], [-1.693, 7.17, 5.5], [1.687, 2.391, 5.5], [-1.693, 2.391, 5.5], [-11.828, 9.559, 5.531], [-8.449, 9.559, 5.531], [-5.069, 4.779, 5.531], [-5.069, 9.559, 5.531], [-1.689, 4.779, 5.531], [-15.208, 9.559, 5.531], [1.691, 4.779, 5.531], [-13.518, 9.558, 7.042], [-10.138, 9.558, 7.042], [-6.759, 4.778, 7.042], [-6.759, 9.558, 7.042], [-3.379, 4.778, 7.042], [-13.518, 14.338, 7.042], [0.001, 4.778, 7.042], [-13.52, 11.95, 7.043], [-10.14, 11.95, 7.043], [-6.76, 7.17, 7.043], [-10.14, 7.17, 7.043], [-3.38, 7.17, 7.043], [-0.001, 2.39, 7.043], [-3.38, 2.39, 7.043], [-11.829, 11.949, 8.796], [-11.829, 7.17, 8.796], [-5.07, 7.17, 8.796], [-8.45, 7.17, 8.796], [-1.69, 7.17, 8.796], [1.69, 2.39, 8.796], [-1.69, 2.39, 8.796], [-11.829, 9.56, 8.796], [-8.45, 9.56, 8.796], [-5.07, 4.78, 8.796], [-8.45, 4.78, 8.796], [-1.69, 4.78, 8.796], [-15.209, 9.56, 8.796], [1.69, 4.78, 8.796], [-13.521, 9.56, 10.511], [-10.102, 9.55, 10.53], [-6.775, 4.768, 10.503], [-6.74, 9.542, 10.439], [-3.364, 4.798, 10.506], [-16.937, 9.569, 10.528], [-0.021, 4.8, 10.437], [-13.53, 11.955, 10.562], [-10.133, 11.945, 10.562], [-6.77, 7.158, 10.528], [-10.132, 7.189, 10.544], [-3.382, 7.174, 10.543], [-0.013, 2.374, 10.542], [-3.376, 2.408, 10.531], [-11.831, 11.947, 12.105], [-11.802, 7.147, 12.154], [-5.053, 7.037, 12.151], [-8.42, 7.147, 12.131], [-1.711, 7.322, 12.152], [1.656, 2.42, 12.153], [-1.722, 2.409, 12.13], [-11.821, 9.561, 12.1], [-8.323, 9.57, 12.091], [-5.074, 4.787, 11.967], [-5.163, 9.552, 12.093], [-1.601, 4.789, 12.09], [-15.227, 9.557, 12.099], [1.562, 4.774, 12.085], [-8.557, 14.505, 14.495], [-9.341, 11.432, 15.382], [-10.885, 17.174, 15.391], [-11.739, 14.166, 14.489], [-17.024, 14.48, 13.905], [-14.124, 16.302, 15.264], [-20.273, 16.654, 15.272], [-17.131, 18.04, 15.204], [-23.562, 18.997, 13.923], [-20.047, 20.131, 15.164], [-22.988, 21.999, 15.284], [-10.94, 11.954, 18.092], [-7.842, 13.227, 18.071], [-13.63, 14.168, 18.179], [-10.567, 15.383, 18.045], [-16.42, 16.303, 17.974], [-13.335, 17.669, 18.038], [-19.185, 18.431, 18.022], [-16.11, 19.767, 17.978], [-21.981, 20.543, 17.993], [-22.306, 17.138, 17.823], [-25.044, 19.286, 18.119], [-9.896, 13.812, 21.111], [-10.204, 10.336, 21.111], [-12.662, 15.985, 21.111], [-12.969, 12.509, 21.111], [-15.427, 18.158, 21.111], [-15.734, 14.682, 21.111], [-18.192, 20.33, 21.111], [-18.499, 16.854, 21.111], [-20.957, 22.503, 21.111], [-21.265, 19.027, 21.111], [-24.03, 21.199, 21.111], [-8.77, 15.406, 23.971], [-9.077, 11.93, 23.971], [-11.535, 17.578, 23.971], [-11.842, 14.102, 23.971], [-17.68, 14.971, 23.971], [-14.608, 16.275, 23.971], [-20.445, 17.144, 23.971], [-17.373, 18.448, 23.971], [-23.211, 19.316, 23.971], [-20.138, 20.62, 23.971], [-22.903, 22.793, 23.971]]}, "structure_relaxed_by_DFT": {"cell_angstrom": [[3.38, 4.78, 0.0], [-16.899, 9.559, 0.0], [0.0, 0.0, 29.471]], "elements": ["Ca", "Ca", "Ca", "Ca", "Ca", "Ca", "Ca", "O", "O", "O", "O", "O", "O", "O", "Ca", "Ca", "Ca", "Ca", "Ca", "Ca", "Ca", "O", "O", "O", "O", "O", "O", "O", "Ca", "Ca", "Ca", "Ca", "Ca", "Ca", "Ca", "O", "O", "O", "O", "O", "O", "O", "Ca", "Ca", "Ca", "Ca", "Ca", "Ca", "Ca", "O", "O", "O", "O", "O", "O", "O", "Ca", "Ca", "Ca", "Ca", "Ca", "Ca", "Ca", "O", "O", "O", "O", "O", "O", "O", "Pb", "Pb", "Pb", "Pb", "Pb", "Pb", "Pb", "Pb", "Pb", "Pb", "Pb", "Pb", "Pb", "Pb", "Pb", "Pb", "Pb", "Pb", "Pb", "Pb", "Pb", "Pb", "Pb", "Pb", "Pb", "Pb", "Pb", "Pb", "Pb", "Pb", "Pb", "Pb", "Pb", "Pb", "Pb", "Pb", "Pb", "Pb", "Pb", "Pb", "Pb", "Pb", "Pb", "Pb"], "positions_angstrom": [[-11.832, 11.95, 5.5], [-11.832, 7.17, 5.5], [-5.073, 7.17, 5.5], [-8.452, 7.17, 5.5], [-1.693, 7.17, 5.5], [1.687, 2.391, 5.5], [-1.693, 2.391, 5.5], [-11.828, 9.559, 5.531], [-8.449, 9.559, 5.531], [-5.069, 4.779, 5.531], [-5.069, 9.559, 5.531], [-1.689, 4.779, 5.531], [-15.208, 9.559, 5.531], [1.691, 4.779, 5.531], [-13.518, 9.558, 7.042], [-10.138, 9.558, 7.042], [-6.759, 4.778, 7.042], [-6.759, 9.558, 7.042], [-3.379, 4.778, 7.042], [-13.518, 14.338, 7.042], [0.001, 4.778, 7.042], [-13.52, 11.95, 7.043], [-10.14, 11.95, 7.043], [-6.76, 7.17, 7.043], [-10.14, 7.17, 7.043], [-3.38, 7.17, 7.043], [-0.001, 2.39, 7.043], [-3.38, 2.39, 7.043], [-11.829, 11.949, 8.796], [-11.829, 7.17, 8.796], [-5.07, 7.17, 8.796], [-8.45, 7.17, 8.796], [-1.69, 7.17, 8.796], [1.69, 2.39, 8.796], [-1.69, 2.39, 8.796], [-11.829, 9.56, 8.796], [-8.45, 9.56, 8.796], [-5.07, 4.78, 8.796], [-8.45, 4.78, 8.796], [-1.69, 4.78, 8.796], [-15.209, 9.56, 8.796], [1.69, 4.78, 8.796], [-13.524, 9.559, 10.509], [-10.102, 9.556, 10.533], [-6.778, 4.768, 10.497], [-6.742, 9.545, 10.431], [-3.365, 4.794, 10.5], [-16.939, 9.56, 10.536], [-0.02, 4.793, 10.435], [-13.531, 11.952, 10.552], [-10.129, 11.944, 10.548], [-6.767, 7.156, 10.508], [-10.125, 7.191, 10.525], [-3.38, 7.169, 10.527], [-0.014, 2.368, 10.53], [-3.376, 2.403, 10.512], [-11.822, 11.94, 12.107], [-11.789, 7.166, 12.14], [-5.052, 7.037, 12.144], [-8.411, 7.151, 12.117], [-1.718, 7.314, 12.146], [1.653, 2.397, 12.15], [-1.732, 2.407, 12.119], [-11.823, 9.564, 12.067], [-8.315, 9.569, 12.067], [-5.071, 4.782, 11.933], [-5.162, 9.559, 12.055], [-1.601, 4.77, 12.066], [-15.23, 9.548, 12.079], [1.551, 4.763, 12.075], [-8.666, 14.509, 14.509], [-9.351, 11.336, 15.273], [-10.992, 17.159, 15.339], [-11.826, 14.128, 14.52], [-17.018, 14.477, 13.897], [-14.247, 16.271, 15.236], [-20.329, 16.728, 15.137], [-17.195, 18.128, 15.092], [-23.558, 19.028, 13.896], [-20.083, 20.224, 15.08], [-22.989, 22.128, 15.21], [-10.986, 12.059, 17.892], [-7.836, 13.281, 17.851], [-13.676, 14.286, 17.918], [-10.529, 15.422, 17.956], [-16.493, 16.479, 17.858], [-13.335, 17.747, 17.901], [-19.209, 18.508, 17.786], [-16.104, 19.848, 17.726], [-21.924, 20.639, 17.843], [-22.297, 17.205, 17.67], [-25.048, 19.406, 17.889], [-9.858, 13.765, 20.83], [-10.166, 10.289, 20.83], [-12.624, 15.937, 20.83], [-12.931, 12.461, 20.83], [-15.389, 18.11, 20.83], [-15.696, 14.634, 20.83], [-18.154, 20.283, 20.83], [-18.462, 16.806, 20.83], [-20.92, 22.455, 20.83], [-21.227, 18.979, 20.83], [-23.992, 21.152, 20.83], [-8.732, 15.358, 23.69], [-9.039, 11.882, 23.69], [-11.497, 17.531, 23.69], [-11.804, 14.054, 23.69], [-17.642, 14.924, 23.69], [-14.57, 16.227, 23.69], [-20.407, 17.096, 23.69], [-17.335, 18.4, 23.69], [-23.173, 19.269, 23.69], [-20.1, 20.572, 23.69], [-22.866, 22.745, 23.69]]}, "notes_on_the_results": {"warnings": ["In every placing that PET-MAD tried, some atom left its layer, so this interface is not abrupt."]}, "run_times": ["search of a film's placings with PET-MAD (114 atoms): 53 s on 16 vCPUs (Intel Xeon).", "r²SCAN+rVV10 relaxation of a slab, 5 runs (44 to 114 atoms): 84 to 452 s each on 16 vCPUs (AMD EPYC, Intel Xeon).", "r²SCAN+rVV10 levels of a slab (114 atoms): 118 s on 16 vCPUs (Intel Xeon)."]}